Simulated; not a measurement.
{"property": "capture of carriers at a defect's level", "host": "wurtzite GaN", "formula": "GaN", "space_group": "P6_3mc", "defect": "an interstitial Ta", "symbol": "Ta_i", "level": "(+4/+3)", "method": "Every value is calculated by DFT, and not measured, in our plane-wave PAW DFT code. Each is under its method's name: the screened hybrid HSE06; DD-r²SCAN, which is r²SCAN with a share of 1/ε∞ = 0.184 of unscreened exact exchange; the middle-range hybrid HISS; or plain r²SCAN, whose gap is too narrow. The cell has 156 sites, on r²SCAN's lattice, with one mean-value k-point and smooth cutoffs centred on 480 eV (HSE06 and HISS) and 510 eV (DD-r²SCAN and r²SCAN). Each charge's start came from a search of many sites, shapes and spins in r²SCAN and HSE06. HSE06 relaxed those starts. To find two states that a downhill path joins, one charge's structure is then given the other charge and relaxed. Each method relaxed both states at those spins, and followed each along the line through the minima, with closed shells kept unpolarised. Lower electronic states were searched for at both minima's structures, and not at the other points. The points take a looser SCF tolerance than the default, which moved a test's energy by under 0.2 meV. Where the carrier leaves its orbital on the defect, the difference of the two curves is extended as a straight line. Levels have Kumagai and Oba's correction (Phys. Rev. B 89, 195205), and count from that method's own band edges. The ions beyond the cell are added, as a second vibration that a point charge displaces, to the relaxation energies, Huang–Rhys factors, light, barriers and cross-sections. Cross-sections follow Alkauskas, Yan and Van de Walle (Phys. Rev. B 90, 075202), on each method's anharmonic curves. All take HSE06's electron–phonon coupling with the bands within 26 meV of the edge, uncorrected for the cell's charge, and a point charge's Sommerfeld factor at HSE06's harmonic mean mass. That analysis is by our own code. There is no spin–orbit coupling, dispersion term, vibrational entropy or narrowing of the gap by vibrations.", "lab_check": {"result": "This kind missed most of the marks that were set before it was compared with measurements. Only its levels passed. The figures are HSE06's, mostly for Si, Ge and GaN, and no gate oxide or silicon nitride was checked.", "levels": "Passed in HSE06 and DD-r²SCAN, and missed in the other two. 55 of 57 were found, and missed by 0.13 eV on average (10% of the gap), and by up to 0.67. DD-r²SCAN's missed by 0.13, HISS's by 0.18 and r²SCAN's by 0.28. Differences within a host missed by 0.14 eV, which is 90% of their mean size, though those over 0.2 eV had the right sign in 93% of pairs. The only three in oxides (Ga₂O₃ and ZnO) were all about 0.4 eV too shallow (34 to 71% of their depth). HSE06's gaps of GaN and AlN are 8% too narrow, and the other hybrids' 5 to 16% too wide. Oxides' gaps may be further off.", "relaxation_energies": "Missed. 20 were too large by 0.17 eV on average (53% of the measured mean), as an offset and not a factor, and the other hybrids' were larger still. In GaN about 0.07 eV of that comes from how the measured ones are defined. Changes within a host were good to 28%, and those over 0.1 eV had the right sign in 96% of pairs. Ten phonon energies were 37% too low, largely as they leave out the ions beyond the cell.", "light": "Missed. All 16 energies were too low, by 0.45 eV on average (17%; DD-r²SCAN's missed by 12% and HISS's by 11%) and by up to 1.3 in ZnO, though changes over 0.2 eV within a host all had the right sign. Ten widths in GaN were within 11% on average, but their order was unreliable.", "cross_sections": "Missed badly. 30 of 44 got a value. The 16 that release under three times their relaxation energy were off by a median factor of 10, and by up to 10⁵. The other 14 were off by a median factor of about 6,000, and by up to 10¹⁰ or more, nearly all too low, as were all 7 at attractive centres.", "barriers": "Missed. The cross-sections' own had a value for only 11, which missed by 0.02 eV on average, or as much as their size. Of the 16 classical barriers on the curves, 8 were under 0.1 eV, and the rest were 0.12 to 2.3 eV. So a high barrier or a small cross-section here doesn't show that the real capture is slow."}, "known_error": "A random sample, of 69 levels of 25 defects, was repeated in HSE06 in a cell about twice as large, at one k-point. In gaps over 2 eV the levels moved by 0.3% of the gap on average, the relaxation energies by 1.5% of their mean and the barriers by 5% of theirs. In narrower gaps those were 1.3%, 7% and 27%, the last mostly in a few cases. Cross-sections typically moved under twofold, but at worst by over 10⁵ (in Ge). By the later, fuller set of those repeats, about one in nine distances between the minima, and one in seven Huang–Rhys factors, moved by 10% or more. Searching 26 crossings in all coordinates changed their barriers by about 20% of their mean, and lowered 5 by over 0.1 eV. In a small cell, VASP's HSE06 repeated 172 sums of the two relaxation energies to 0.3% of their mean in the wider gaps, and to 0.5% in the narrower. In one more it ended in another electronic state, and was 55% higher. A barrier that rests on an extended curve is rough. Searching 47 defects again, with three times the random moves, found a state that was over 0.1 eV lower at 5 of their 154 stable charges (3%), all in oxides.", "definitions": "Q is the mass-weighted distance along the straight line from the higher charge's minimum (x = 0) to the lower's (x = 1). A charge's relaxation energy is its energy at the other's structure above its own minimum. Its phonon energy is from the cell's curvature along Q about that minimum, and its Huang–Rhys factor counts the phonons in its relaxation. A barrier on the curves is the least classical energy at which the two states meet, with the carrier at its band's edge. Tunnelling or a crossing off the line can make a real activation energy far lower, and a repulsive centre's field adds to it. Marcus's is (released − λ)²/4λ, for the mean relaxation energy λ, where the two are within twofold. A capture is inverted if it releases more than the final charge's relaxation energy. Light's energies are vertical ones, between the level and that band's edge. They're given where they lie in the gap and both charges keep the carrier on the defect, and don't show that it glows. A width is at half height, for a Gaussian. It takes one vibration along the line for all those in the cell, and so is narrower than they would give wherever soft and stiff ones both take part. A cross-section is for direct capture by many phonons alone, into one final structure, and is the coefficient over √(3kT/m), with the density-of-states mass. It leaves out capture through excited or hydrogen-like states, other vibrations, Auger capture and light, so a real one can be far larger. The carrier is taken to be in its band, though many oxides trap holes by themselves. A host's atom between the sites, with an empty site beside it, has sometimes just swung aside by about 1 Å, with its bonds whole. A small v is a vacancy.", "notes_with_values_in_HSE06_unless_they_name_another_method": ["Some of these results are doubtful; see the notes after them."], "band_gap_eV": {"HSE06": 3.21, "DD-r²SCAN": 3.69, "HISS": 4.06, "r²SCAN": 2.36}, "level_above_valence_band_eV": {"HSE06": 0.73, "DD-r²SCAN": 0.97, "HISS": 1.07, "r²SCAN": 0.23}, "distance_between_the_minima_u½Å": {"HSE06": 2.54, "DD-r²SCAN": 2.65, "HISS": 2.62, "r²SCAN": 2.52}, "longest_move_of_an_atom_Å": {"HSE06": 0.14, "DD-r²SCAN": 0.15, "HISS": 0.14, "r²SCAN": 0.14}, "part_of_each_relaxation_energy_from_ions_beyond_the_cell_eV": 0.14, "states": [{"charge": 4, "net_spin_μB": 1, "structure_in_HSE06": "One Ta lies 0.30 Å from a 4-fold site of Ga, with 5 N at 1.95 to 2.83 Å and 1 Ga at 2.52 Å. One Ga lies between the sites, with 3 N at 1.88 to 1.97 Å, 5 Ga at 2.47 to 2.51 Å and 1 Ta at 2.52 Å. Those two atoms are 2.52 Å apart.", "relaxation_energy_eV": {"HSE06": 0.7, "DD-r²SCAN": 0.73, "HISS": 0.78, "r²SCAN": 0.65}, "phonon_energy_meV": {"HSE06": 28, "DD-r²SCAN": 27, "HISS": 28, "r²SCAN": 26}, "Huang_Rhys_factor": {"HSE06": 22.0, "DD-r²SCAN": 23.0, "HISS": 24.0, "r²SCAN": 21.0}}, {"charge": 3, "net_spin_μB": 0, "structure_in_HSE06": "One Ta lies 0.41 Å from a 4-fold site of Ga, with 5 N at 1.96 to 2.72 Å and 1 Ga at 2.43 Å. One Ga lies between the sites, with 3 N at 1.92 to 2.00 Å, 1 Ta at 2.43 Å and 5 Ga at 2.46 to 2.49 Å. Those two atoms are 2.43 Å apart.", "relaxation_energy_eV": {"HSE06": 0.76, "DD-r²SCAN": 0.79, "HISS": 0.84, "r²SCAN": 0.7}, "phonon_energy_meV": {"HSE06": 28, "DD-r²SCAN": 28, "HISS": 29, "r²SCAN": 27}, "Huang_Rhys_factor": {"HSE06": 23.0, "DD-r²SCAN": 25.0, "HISS": 26.0, "r²SCAN": 22.0}}], "electron_capture": {"reaction": "Ta_i(+4) + e⁻ → Ta_i(+3)", "centre": "attractive", "energy_released_eV": {"HSE06": 2.49, "DD-r²SCAN": 2.73, "HISS": 2.99, "r²SCAN": 2.14}, "barrier_rests_on_an_extended_curve_in": "HSE06, DD-r²SCAN, HISS and r²SCAN", "Marcus's_barrier_eV": {"HSE06": 1.06, "DD-r²SCAN": 1.28, "HISS": 1.46, "r²SCAN": 0.79}, "emitted_light_eV": {"HSE06": 1.73, "DD-r²SCAN": 1.94, "HISS": 2.15, "r²SCAN": 1.43}, "its_width_at_0_K_eV": {"HSE06": 0.41, "DD-r²SCAN": 0.42, "HISS": 0.43, "r²SCAN": 0.4}, "absorbed_light_that_frees_the_carrier_eV": {"HSE06": 3.19, "DD-r²SCAN": 3.45, "HISS": 3.77}, "doubts_on_the_cross_section": "In HSE06 the capture releases over three times its relaxation energy, where one vibration gives far too little, and other routes usually take over. An attractive centre often captures much faster through its hydrogen-like states.", "direct_multiphonon_cross_section_at_300_K_cm²": {"HSE06": 4.1e-22, "DD-r²SCAN": 7.4e-24, "HISS": "under 1e-24", "r²SCAN": 4.9e-20}, "in_HSE06": {"coupling_eV_per_u½Å": 0.051, "coupling_taken_at": "Ta_i(+3)", "Sommerfeld_factor_at_300_K": 29.0, "coefficient_at_300_K_cm³_per_s": 1.1e-14, "cross_section_cm²": {"150 K": 2.3e-23, "450 K": 8.5e-21}, "its_activation_energy_near_300_K_eV": 0.17}}, "hole_capture": {"reaction": "Ta_i(+3) + h⁺ → Ta_i(+4)", "centre": "repulsive", "energy_released_eV": {"HSE06": 0.73, "DD-r²SCAN": 0.97, "HISS": 1.07, "r²SCAN": 0.23}, "barrier_on_the_curves_eV": {"HSE06": 0.0, "DD-r²SCAN": 0.02, "HISS": 0.03, "r²SCAN": 0.07}, "Marcus's_barrier_eV": {"HSE06": 0.0, "DD-r²SCAN": 0.01, "HISS": 0.02, "r²SCAN": 0.07}, "emitted_light_eV": {"DD-r²SCAN": 0.24, "HISS": 0.29}, "absorbed_light_that_frees_the_carrier_eV": {"HSE06": 1.48, "DD-r²SCAN": 1.75, "HISS": 1.91, "r²SCAN": 0.93}, "doubts_on_the_cross_section": "The coupling along the line is very weak, as it is where symmetry forbids it, so other vibrations, or a band just past the edge, may carry the capture. A point charge overstates the repulsion of so heavy or weakly screened a carrier.", "direct_multiphonon_cross_section_at_300_K_cm²": {"HSE06": 4.5e-23, "DD-r²SCAN": 2.9e-23, "HISS": 2.2e-23, "r²SCAN": 2.1e-24}, "its_range_among_the_hybrids_in_decades": 0.3, "in_HSE06": {"coupling_eV_per_u½Å": 0.0012, "coupling_taken_at": "Ta_i(+4)", "Sommerfeld_factor_at_300_K": 1.5e-06, "coefficient_at_300_K_cm³_per_s": 4.5e-16, "cross_section_cm²": {"150 K": "under 1e-24", "450 K": 2.6e-22}, "its_activation_energy_near_300_K_eV": 0.12}}, "agreement_between_methods": {"the_level_lies": {"in the gap's lower half": "HSE06, DD-r²SCAN, HISS and r²SCAN"}, "the_lower_barrier_on_the_curves_is": {"the hole's": "HSE06, DD-r²SCAN, HISS and r²SCAN"}, "the_electron's_capture_is": {"inverted": "HSE06, DD-r²SCAN, HISS and r²SCAN"}, "the_hole's_capture_is": {"inverted": "HSE06, DD-r²SCAN and HISS", "not inverted": "r²SCAN"}, "range_of_λ_among_the_hybrids_as_percent_of_its_mean": 11}, "atoms_in_HSE06": {"orbital_that_takes_the_carrier": "By Löwdin's projections at x = 0.5 and one k-point, which can make like atoms differ, it has 25% on Ta1 (mostly d), 24% on Ga1 (mostly p), 8% on N6 (mostly p) and 6% on N3 (mostly p), and 3% on the half of the atoms that is furthest from the defect.", "bonds_and_near_distances_that_change_most_Å_from_+4_to_+3": ["N6–Ta1 2.131 → 2.319", "N7–Ta1 2.832 → 2.718", "Ta1–Ga1 2.518 → 2.426", "Ga7–N6 2.054 → 1.969", "Ga6–N6 2.195 → 2.115", "Ga5–N6 2.193 → 2.115"], "columns": "atom | place at x = 0, in Å from the defect's middle | move to x = 1, in Å | moments at x = 0 and 1, in μB | Bader charges likewise", "nearest_atoms": ["Ta1 | 0.82 0.47 -0.83 | -0.10 -0.06 -0.09 | 0.22 0.00 | 2.46 2.32", "Ga1 | -0.82 -0.47 0.83 | 0.05 0.03 -0.04 | 0.23 0.00 | 1.19 0.93", "N1 | -2.33 0.47 1.43 | 0.00 -0.01 0.01 | 0.03 0.00 | -1.68 -1.69", "N2 | -0.76 -2.25 1.43 | 0.00 0.01 0.02 | 0.03 0.00 | -1.68 -1.69", "N3 | 2.49 1.43 -1.17 | -0.02 -0.01 0.04 | 0.04 0.00 | -1.67 -1.69", "N4 | -0.82 1.46 -1.24 | -0.04 0.04 -0.06 | 0.04 0.00 | -1.66 -1.67", "N5 | 0.86 -1.44 -1.24 | 0.01 -0.06 -0.06 | 0.04 0.00 | -1.66 -1.67", "N6 | 0.84 0.48 1.30 | 0.04 0.03 0.10 | 0.09 0.00 | -1.66 -1.67", "Ga2 | -2.57 -1.48 2.25 | 0.03 0.02 -0.03 | 0.00 0.00 | 1.64 1.65", "Ga3 | -2.50 0.53 -0.71 | 0.02 -0.02 0.01 | 0.02 0.00 | 1.66 1.66", "Ga4 | -0.80 -2.43 -0.72 | -0.01 0.03 0.01 | 0.02 0.00 | 1.66 1.66", "Ga5 | 1.00 -1.51 2.21 | 0.01 0.07 0.00 | 0.01 0.00 | 1.64 1.63", "Ga6 | -0.80 1.63 2.21 | 0.06 -0.03 0.00 | 0.01 0.00 | 1.64 1.63", "N7 | 0.84 0.48 -3.66 | -0.01 0.00 0.03 | 0.00 0.00 | -1.71 -1.72", "Ga7 | 2.49 1.43 2.08 | -0.01 0.00 0.01 | 0.03 0.00 | 1.70 1.70"]}, "curves_in_HSE06": {"columns": "x | Q in u½Å | the cell's energy in eV above its own minimum, of Ta_i(+4) | of Ta_i(+3). Brackets mark a point that the curve leaves out, as one charge's electrons are changing their state there or before it, and a dash one that wasn't obtained.", "points": ["-2.06 | -5.22 | 2.577 | –", "-1.51 | -3.84 | 1.400 | (3.347)", "-1.00 | -2.53 | 0.605 | (2.335)", "-0.49 | -1.25 | 0.145 | 1.352", "0.00 | 0.00 | 0.000 | 0.614", "0.25 | 0.63 | 0.036 | 0.346", "0.75 | 1.90 | 0.318 | 0.038", "1.00 | 2.54 | 0.559 | 0.000", "1.48 | 3.75 | 1.188 | 0.138", "1.99 | 5.06 | 2.104 | 0.596", "2.53 | 6.42 | (3.222) | 1.395", "3.10 | 7.86 | – | 2.594"]}, "host_crystal": {"primitive_cell_Å": ["3.1839 0.0000 0.0000", "-1.5920 2.7574 0.0000", "0.0000 0.0000 5.1846"], "supercell_matrix": [[3, -1, 1], [-2, -3, 2], [1, -2, -2]], "nearest_image_Å": 12.6, "means_over_directions_in_r²SCAN": {"optical_permittivity": 5.43, "static_permittivity": 9.95, "mean_longitudinal_optical_phonon_meV": 91}, "masses_of_one_band_and_valley_in_HSE06": {"electron": {"density_of_states": 0.2, "harmonic_mean": 0.2}, "hole": {"density_of_states": 1.4, "harmonic_mean": 0.51}}}, "notes_on_the_results": {"notes_with_values_in_HSE06_unless_they_name_another_method": ["This Ta_i(+4) lies 0.28 eV above the lowest that was found at that charge, and so is metastable. The level between the two charges' lowest states is at 1.01 eV from the valence band's edge.", "In Ta_i(+4) the added Ta has taken a site of Ga, and the atom between the sites is the Ga that it ousted.", "In Ta_i(+3) the added Ta has taken a site of Ga, and the atom between the sites is the Ga that it ousted.", "The search for starts, in HSE06 or r²SCAN, met a state well under its own lowest Ta_i(+3), at this charge or another, in which the host had rearranged further or another defect had formed. That state wasn't taken as a start.", "In HSE06, DD-r²SCAN, HISS and r²SCAN the charge correction of Ta_i(+4) is large or fits poorly, so the level is less sure."]}, "run_times": ["HSE06 relaxation and search for lower electronic states in our DFT code, 4 runs (157 atoms): 24 to 42 s each on one H100.", "HSE06 in our DFT code: both charges' relaxations, the points of both curves, and the searches for lower electronic states (157 atoms): 201 s on one H100.", "HSE06 relaxation of the perfect supercell, and band edges in the primitive cell, in our DFT code (156 atoms): 19 s on one H200.", "HSE06 electron–phonon couplings with the band edges in our DFT code (157 atoms): 126 s on one H100.", "DD-r²SCAN in our DFT code: both charges' relaxations, the points of both curves, and the searches for lower electronic states (157 atoms): 209 s on one H100.", "DD-r²SCAN relaxation of the perfect supercell, and band edges in the primitive cell, in our DFT code (156 atoms): 17 s on one H200.", "HISS in our DFT code: both charges' relaxations, the points of both curves, and the searches for lower electronic states (157 atoms): 259 s on one H100.", "HISS relaxation of the perfect supercell, and band edges in the primitive cell, in our DFT code (156 atoms): 28 s on one H200.", "r²SCAN in our DFT code: both charges' relaxations, the points of both curves, and the searches for lower electronic states (157 atoms): 1,027 s on 32 vCPUs (Intel Xeon).", "r²SCAN relaxation of the perfect supercell, and band edges in the primitive cell, in our DFT code (156 atoms): 12 s on one H200."]}